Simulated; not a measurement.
{"property": "capture of carriers at a defect's level", "host": "crystalline InGaZnO₄, with Ga and Zn ordered in rows", "formula": "InGaZnO4", "space_group": "P2/m", "defect": "W on a site of In next to a vacancy of In", "symbol": "W_In–v_In", "level": "(+2/+1)", "lies_on": "site 1 of In's 2 kinds (6 O at a mean 2.19 Å in the crystal) and site 1 of In's 2 kinds (6 O at a mean 2.19 Å in the crystal)", "method": "Every value is calculated by DFT, and not measured, in our plane-wave PAW DFT code. Each is under its method's name: the screened hybrid HSE06; DD-r²SCAN, which is r²SCAN with a share of 1/ε∞ = 0.247 of unscreened exact exchange; the middle-range hybrid HISS; or plain r²SCAN, whose gap is too narrow. The cell has 168 sites, on r²SCAN's lattice, with one mean-value k-point and smooth cutoffs centred on 510 eV (HSE06 and HISS) and 540 eV (DD-r²SCAN and r²SCAN). Each charge's start came from a search of many sites, shapes and spins in r²SCAN and HSE06, on an earlier build. HSE06 relaxed those starts. To find two states that a downhill path joins, one charge's structure is then given the other charge and relaxed. Each method relaxed both states at those spins, and followed each along the line through the minima, with closed shells kept unpolarised. Lower electronic states were searched for at both minima's structures, and not at the other points. The points take a looser SCF tolerance than the default, which moved a test's energy by under 0.2 meV. Where the carrier leaves its orbital on the defect, the difference of the two curves is extended as a straight line. Levels have Kumagai and Oba's correction (Phys. Rev. B 89, 195205), and count from that method's own band edges. The ions beyond the cell are added, as a second vibration that a point charge displaces, to the relaxation energies, Huang–Rhys factors, light, barriers and cross-sections. Cross-sections follow Alkauskas, Yan and Van de Walle (Phys. Rev. B 90, 075202), on each method's anharmonic curves. All take HSE06's electron–phonon coupling with the bands within 26 meV of the edge, uncorrected for the cell's charge, and a point charge's Sommerfeld factor at HSE06's harmonic mean mass. That analysis is by our own code. There is no spin–orbit coupling, dispersion term, vibrational entropy or narrowing of the gap by vibrations.", "lab_check": {"result": "This kind missed most of the marks that were set before it was compared with measurements. Only its levels passed. The figures are HSE06's, mostly for Si, Ge and GaN, and no gate oxide or silicon nitride was checked.", "levels": "Passed in HSE06 and DD-r²SCAN, and missed in the other two. 55 of 57 were found, and missed by 0.13 eV on average (10% of the gap), and by up to 0.67. DD-r²SCAN's missed by 0.13, HISS's by 0.18 and r²SCAN's by 0.28. Differences within a host missed by 0.14 eV, which is 90% of their mean size, though those over 0.2 eV had the right sign in 93% of pairs. The only three in oxides (Ga₂O₃ and ZnO) were all about 0.4 eV too shallow (34 to 71% of their depth). HSE06's gaps of GaN and AlN are 8% too narrow, and the other hybrids' 5 to 16% too wide. Oxides' gaps may be further off.", "relaxation_energies": "Missed. 20 were too large by 0.17 eV on average (53% of the measured mean), as an offset and not a factor, and the other hybrids' were larger still. In GaN about 0.07 eV of that comes from how the measured ones are defined. Changes within a host were good to 28%, and those over 0.1 eV had the right sign in 96% of pairs. Ten phonon energies were 37% too low, largely as they leave out the ions beyond the cell.", "light": "Missed. All 16 energies were too low, by 0.45 eV on average (17%; DD-r²SCAN's missed by 12% and HISS's by 11%) and by up to 1.3 in ZnO, though changes over 0.2 eV within a host all had the right sign. Ten widths in GaN were within 11% on average, but their order was unreliable.", "cross_sections": "Missed badly. 30 of 44 got a value. The 16 that release under three times their relaxation energy were off by a median factor of 10, and by up to 10⁵. The other 14 were off by a median factor of about 6,000, and by up to 10¹⁰ or more, nearly all too low, as were all 7 at attractive centres.", "barriers": "Missed. The cross-sections' own had a value for only 11, which missed by 0.02 eV on average, or as much as their size. Of the 16 classical barriers on the curves, 8 were under 0.1 eV, and the rest were 0.12 to 2.3 eV. So a high barrier or a small cross-section here doesn't show that the real capture is slow."}, "known_error": "A random sample, of 69 levels of 25 defects, was repeated in HSE06 in a cell about twice as large, at one k-point. In gaps over 2 eV the levels moved by 0.3% of the gap on average, the relaxation energies by 1.5% of their mean and the barriers by 5% of theirs. In narrower gaps those were 1.3%, 7% and 27%, the last mostly in a few cases. Cross-sections typically moved under twofold, but at worst by over 10⁵ (in Ge). By the later, fuller set of those repeats, about one in nine distances between the minima, and one in seven Huang–Rhys factors, moved by 10% or more. Searching 26 crossings in all coordinates changed their barriers by about 20% of their mean, and lowered 5 by over 0.1 eV. In a small cell, VASP's HSE06 repeated 172 sums of the two relaxation energies to 0.3% of their mean in the wider gaps, and to 0.5% in the narrower. In one more it ended in another electronic state, and was 55% higher. A barrier that rests on an extended curve is rough. Searching 61 defects again, with three times the random moves, found a lower state at 7 of their 183 stable charges (4%).", "definitions": "Q is the mass-weighted distance along the straight line from the higher charge's minimum (x = 0) to the lower's (x = 1). A charge's relaxation energy is its energy at the other's structure above its own minimum. Its phonon energy is from the cell's curvature along Q about that minimum, and its Huang–Rhys factor counts the phonons in its relaxation. A barrier on the curves is the least classical energy at which the two states meet, with the carrier at its band's edge. Tunnelling or a crossing off the line can make a real activation energy far lower, and a repulsive centre's field adds to it. Marcus's is (released − λ)²/4λ, for the mean relaxation energy λ, where the two are within twofold. A capture is inverted if it releases more than the final charge's relaxation energy. Light's energies are vertical ones, between the level and that band's edge. They're given where they lie in the gap and both charges keep the carrier on the defect, and don't show that it glows. A width is at half height, for a Gaussian. It takes one vibration along the line for all those in the cell, and so is narrower than they would give wherever soft and stiff ones both take part. A cross-section is for direct capture by many phonons alone, into one final structure, and is the coefficient over √(3kT/m), with the density-of-states mass. It leaves out capture through excited or hydrogen-like states, other vibrations, Auger capture and light, so a real one can be far larger. The carrier is taken to be in its band, though many oxides trap holes by themselves. A host's atom between the sites, with an empty site beside it, has sometimes just swung aside by about 1 Å, with its bonds whole. A small v is a vacancy.", "notes_with_values_in_HSE06_unless_they_name_another_method": ["Some of these results are doubtful; see the notes after them."], "band_gap_eV": {"HSE06": 3.02, "DD-r²SCAN": 4.08, "HISS": 4.04, "r²SCAN": 1.79}, "level_above_valence_band_eV": {"HSE06": 0.4, "DD-r²SCAN": 1.07, "HISS": 0.98, "r²SCAN": -0.31}, "distance_between_the_minima_u½Å": {"HSE06": 3.05, "DD-r²SCAN": 3.27, "HISS": 3.46, "r²SCAN": 1.24}, "longest_move_of_an_atom_Å": {"HSE06": 0.2, "DD-r²SCAN": 0.2, "HISS": 0.21, "r²SCAN": 0.07}, "part_of_each_relaxation_energy_from_ions_beyond_the_cell_eV": 0.26, "states": [{"charge": 2, "net_spin_μB": 2, "structure_in_HSE06": "One W lies on a 6-fold site of In, with 6 O at 1.80 to 2.07 Å. A 6-fold site of In is empty, 3.21 Å from the W.", "relaxation_is_a_rough_one_from_an_extended_curve_in": "HSE06 and r²SCAN", "relaxation_energy_eV": {"HSE06": 0.91, "DD-r²SCAN": 1.12, "HISS": 1.24, "r²SCAN": 0.34}, "phonon_energy_meV": {"HSE06": 25, "DD-r²SCAN": 26, "HISS": 25, "r²SCAN": 21}, "Huang_Rhys_factor": {"HSE06": 30.0, "DD-r²SCAN": 37.0, "HISS": 42.0, "r²SCAN": 7.5}}, {"charge": 1, "net_spin_μB": 1, "structure_in_HSE06": "One W lies on a 6-fold site of In, with 6 O at 1.80 to 2.07 Å. A 6-fold site of In is empty, 3.22 Å from the W.", "relaxation_energy_eV": {"HSE06": 0.99, "DD-r²SCAN": 1.22, "HISS": 1.33, "r²SCAN": 0.37}, "phonon_energy_meV": {"HSE06": 29, "DD-r²SCAN": 30, "HISS": 29, "r²SCAN": 25}, "Huang_Rhys_factor": {"HSE06": 28.0, "DD-r²SCAN": 36.0, "HISS": 40.0, "r²SCAN": 8.3}}], "electron_capture": {"reaction": "W_In–v_In(+2) + e⁻ → W_In–v_In(+1)", "centre": "attractive", "energy_released_eV": {"HSE06": 2.62, "DD-r²SCAN": 3.02, "HISS": 3.06, "r²SCAN": 2.1}, "barrier_rests_on_an_extended_curve_in": "HSE06, DD-r²SCAN and HISS", "barrier_on_the_curves_eV": {"HSE06": "1.1 to 1.8, by where the extension begins"}, "Marcus's_barrier_eV": {"HSE06": 0.73, "DD-r²SCAN": 0.73, "HISS": 0.62, "r²SCAN": 2.12}, "emitted_light_eV": {"HSE06": 1.63, "DD-r²SCAN": 1.8, "HISS": 1.74, "r²SCAN": 1.72}, "its_width_at_0_K_eV": {"HSE06": 0.39, "DD-r²SCAN": 0.47, "HISS": 0.5, "r²SCAN": 0.35}, "doubts_on_the_cross_section": "An attractive centre often captures much faster through its hydrogen-like states.", "direct_multiphonon_cross_section_at_300_K_cm²": {"DD-r²SCAN": 1.9e-22, "HISS": 4e-21, "r²SCAN": "under 1e-24"}, "its_range_among_the_hybrids_in_decades": 1.3, "in_HSE06": {"coupling_eV_per_u½Å": 0.022, "coupling_taken_at": "W_In–v_In(+2)", "Sommerfeld_factor_at_300_K": 14.0}}, "hole_capture": {"reaction": "W_In–v_In(+1) + h⁺ → W_In–v_In(+2)", "centre": "repulsive", "energy_released_eV": {"HSE06": 0.4, "DD-r²SCAN": 1.07, "HISS": 0.98, "r²SCAN": -0.31}, "barrier_on_the_curves_eV": {"HSE06": 0.09, "DD-r²SCAN": 0.0, "HISS": 0.02}, "Marcus's_barrier_eV": {"HSE06": 0.08, "DD-r²SCAN": 0.0, "HISS": 0.02, "r²SCAN": 0.31}, "absorbed_light_that_frees_the_carrier_eV": {"HSE06": 1.39, "DD-r²SCAN": 2.28, "HISS": 2.31, "r²SCAN": 0.07}, "direct_multiphonon_cross_section_at_300_K_cm²": {"HSE06": 1.1e-19, "DD-r²SCAN": 3.6e-18, "HISS": 2e-18}, "its_range_among_the_hybrids_in_decades": 1.5, "in_HSE06": {"coupling_eV_per_u½Å": 0.013, "coupling_taken_at": "W_In–v_In(+2)", "Sommerfeld_factor_at_300_K": 0.00055, "coefficient_at_300_K_cm³_per_s": 9.3e-13, "cross_section_cm²": {"150 K": 3.2e-21, "450 K": 6.1e-19}, "its_activation_energy_near_300_K_eV": 0.12}}, "agreement_between_methods": {"the_level_lies": {"in the gap's lower half": "HSE06, DD-r²SCAN and HISS", "outside the gap": "r²SCAN"}, "the_lower_barrier_on_the_curves_is": {"the hole's": "DD-r²SCAN, HISS and r²SCAN"}, "the_electron's_capture_is": {"inverted": "HSE06, DD-r²SCAN, HISS and r²SCAN"}, "the_hole's_capture_is": {"not inverted": "HSE06, DD-r²SCAN, HISS and r²SCAN"}, "range_of_λ_among_the_hybrids_as_percent_of_its_mean": 29}, "atoms_in_HSE06": {"orbital_that_takes_the_carrier": "By Löwdin's projections at x = 0.5 and one k-point, which can make like atoms differ, it has 69% on O8 (mostly p) and 6% on O10 (mostly p), and 4% on the half of the atoms that is furthest from the defect.", "bonds_and_near_distances_that_change_most_Å_from_+2_to_+1": ["Zn1–O13 2.178 → 2.398", "In1–O8 2.229 → 2.067", "In2–O8 2.188 → 2.035", "Zn1–O8 2.037 → 1.908", "O9–O7 4.662 → 4.787", "O9–O10 3.601 → 3.720", "O11–Zn2 2.350 → 2.262", "Ga1–O12 2.189 → 2.102", "O7–O10 3.030 → 3.096"], "shortest_distances_between_a_vacancy's_neighbours_Å": ["O–O 2.78 → 2.78 (2.81 in the perfect crystal)", "O–O 3.00 → 3.05 (2.86 in the perfect crystal)", "O–O 3.04 → 3.02 (2.81 in the perfect crystal)", "O–O 3.03 → 3.10 (2.86 in the perfect crystal)", "O–O 3.19 → 3.21 (2.86 in the perfect crystal)", "O–O 3.19 → 3.23 (2.86 in the perfect crystal)"], "columns": "atom | place at x = 0, in Å from the defect's middle | move to x = 1, in Å | moments at x = 0 and 1, in μB | Bader charges likewise", "nearest_atoms": ["W1 | 0.80 -1.39 0.00 | -0.01 0.00 -0.02 | 0.00 0.00 | 3.23 3.22", "O1 | 1.01 0.05 -1.06 | 0.01 0.01 0.00 | 0.00 0.00 | -1.14 -1.14", "O2 | -0.55 -0.85 1.06 | 0.00 0.00 0.00 | 0.00 0.00 | -1.14 -1.14", "O3 | -0.52 -2.29 -1.12 | 0.02 0.01 -0.02 | 0.00 0.00 | -1.29 -1.28", "O4 | 2.25 -0.69 1.12 | 0.01 0.02 -0.01 | 0.00 0.00 | -1.30 -1.31", "O5 | 2.36 -2.35 -0.95 | 0.00 0.00 0.01 | 0.00 0.00 | -1.30 -1.30", "O6 | 0.85 -3.23 0.96 | 0.00 0.01 0.00 | 0.00 0.00 | -1.31 -1.31", "O7 | 0.99 2.41 1.09 | 0.04 0.00 0.03 | 0.02 0.01 | -1.28 -1.29", "O8 | -2.59 2.40 1.11 | -0.02 0.04 -0.07 | 0.85 0.03 | -0.74 -1.27", "O9 | -2.58 0.34 -1.08 | -0.04 -0.06 -0.05 | 0.02 0.00 | -1.28 -1.29", "O10 | -0.81 3.48 -1.10 | 0.01 0.05 -0.01 | 0.87 0.86 | -0.73 -0.74", "In1 | -4.15 1.35 -0.09 | 0.09 0.05 0.08 | 0.01 0.00 | 1.99 1.99", "In2 | -2.49 4.31 0.04 | -0.01 -0.06 0.08 | 0.02 0.01 | 1.99 1.98", "Zn1 | -2.41 2.32 3.14 | -0.02 0.02 -0.20 | 0.03 0.00 | 1.38 1.36", "O11 | -4.15 1.36 3.25 | -0.02 -0.02 0.05 | 0.03 0.00 | -1.32 -1.34", "O12 | -2.39 4.28 3.35 | 0.00 0.02 0.05 | 0.02 0.00 | -1.33 -1.34", "O13 | -2.35 2.38 5.31 | -0.01 0.01 0.02 | 0.00 0.00 | -1.34 -1.34", "Ga1 | -2.40 4.27 5.54 | 0.00 0.00 -0.04 | 0.00 0.00 | 1.99 1.99", "Zn2 | -4.09 1.39 5.60 | 0.01 0.01 -0.04 | 0.00 0.00 | 1.36 1.36"]}, "curves_in_HSE06": {"columns": "x | Q in u½Å | the cell's energy in eV above its own minimum, of W_In–v_In(+2) | of W_In–v_In(+1). Brackets mark a point that the curve leaves out, as one charge's electrons are changing their state there or before it, and a dash one that wasn't obtained.", "points": ["-1.89 | -5.75 | 2.622 | –", "-1.40 | -4.26 | 1.408 | –", "-0.92 | -2.79 | 0.601 | (1.793)", "-0.44 | -1.36 | 0.141 | 1.154", "0.00 | 0.00 | 0.000 | 0.726", "0.25 | 0.76 | 0.044 | 0.459", "0.50 | 1.52 | 0.175 | 0.218", "0.75 | 2.29 | 0.376 | 0.057", "1.00 | 3.05 | (0.596) | 0.000", "1.40 | 4.25 | (0.885) | 0.159", "1.76 | 5.36 | – | 0.620", "2.12 | 6.45 | – | 1.421", "2.48 | 7.55 | – | 2.624"]}, "host_crystal": {"primitive_cell_Å": ["6.6346 0.0248 0.0275", "-1.6479 2.8543 0.0000", "1.6985 0.9806 8.6074"], "supercell_matrix": [[-2, -3, 1], [0, 3, -1], [-1, -3, -1]], "nearest_image_Å": 13.2, "means_over_directions_in_r²SCAN": {"optical_permittivity": 4.05, "static_permittivity": 11.9, "mean_longitudinal_optical_phonon_meV": 70}, "masses_of_one_band_and_valley_in_HSE06": {"electron": {"density_of_states": 0.25, "harmonic_mean": 0.25}, "hole": {"density_of_states": 2.1, "harmonic_mean": 1.7}}}, "notes_on_the_results": {"notes_with_values_in_HSE06_unless_they_name_another_method": ["This W_In–v_In(+1) lies 0.08 eV above the lowest that was found at that charge, which lies on site 1 of In's 2 kinds (6 O at a mean 2.19 Å in the crystal) and site 2 of In's 2 kinds (6 O at a mean 2.19 Å in the crystal). The level between the two charges' lowest states, which needs a change of site, is at 0.33 eV from the valence band's edge.", "In HSE06 the carrier moves to other atoms on the way to the conduction band, and the curves follow it. Its first orbital might give a lower barrier.", "In r²SCAN the level lies outside the gap, so one of the two charges would give up its carrier to a band."]}, "run_times": ["HSE06 relaxation and search for lower electronic states in our DFT code, 4 runs (167 atoms): 33 to 81 s each on one H100.", "HSE06 in our DFT code: both charges' relaxations, the points of both curves, and the searches for lower electronic states (167 atoms): 291 s on one H100.", "HSE06 relaxation of the perfect supercell, and band edges in the primitive cell, in our DFT code (168 atoms): 20 s on one H200.", "HSE06 electron–phonon couplings with the band edges in our DFT code (167 atoms): 230 s on one H100.", "DD-r²SCAN in our DFT code: both charges' relaxations, the points of both curves, and the searches for lower electronic states (167 atoms): 416 s on one H100.", "DD-r²SCAN relaxation of the perfect supercell, and band edges in the primitive cell, in our DFT code (168 atoms): 27 s on one H200.", "HISS in our DFT code: both charges' relaxations, the points of both curves, and the searches for lower electronic states (167 atoms): 416 s on one H100.", "HISS relaxation of the perfect supercell, and band edges in the primitive cell, in our DFT code (168 atoms): 41 s on one H200.", "r²SCAN in our DFT code: both charges' relaxations, the points of both curves, and the searches for lower electronic states (167 atoms): 1,508 s on 32 vCPUs (AMD EPYC 9755).", "r²SCAN relaxation of the perfect supercell, and band edges in the primitive cell, in our DFT code (168 atoms): 18 s on 32 vCPUs (AMD EPYC)."]}